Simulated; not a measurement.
{"formula": "Y2Pt2Si3", "space_group": "Cmcm", "property": "optical response and colour of a metal", "method": {"name": "r²SCAN", "program": "dft", "known_error": "In our tests on 21 metals, its reflectance near 633 nm missed the measured one by 4 percentage points in the median, but by 19 to 28 in copper, TiN and AuAl₂, and in an earlier test by 38 in VN."}, "notes": ["The spectrum is that of independent particles, without local fields or spin–orbit coupling. The free electrons' damping isn't calculated, but taken as 0.1 eV. The transitions between bands are smeared by 0.1 eV, and their lifetimes, which would smooth peaks and dips, are left out.", "A reflectance is a flat surface's at normal incidence, and the colour is that of its mirror reflection in daylight. They and ε are means over polarisations. The film is free-standing and has that mean ε, and the sunlight is AM1.5G. The sphere is far smaller than the wavelength, and a value for a range is a mean over photon energy. The dip is the lowest clear local minimum from 390 to 750 nm, and its place is only rough.", "The lowest plasmon is taken as the first energy at which ε₁ rises through zero with an ε₂ under 2, or under 5 if that zero is sharp. The strongest peak of energy loss can lie far higher. Over 8 eV ε₁ often grazes zero, so the plasmon can be many eV wide, and another zero could have counted. Its energy hasn't been tested against measurement."], "structure": {"cell": {"a": 4.159, "b": 17.538, "c": 6.892}, "sites": [["Y", "4c", 0, 0.0549, 0.25], ["Y", "4c", 0, 0.8471, 0.25], ["Pt", "8f", 0, 0.3086, 0.5465], ["Si", "4c", 0, 0.2262, 0.25], ["Si", "8f", 0, 0.4398, 0.072]], "relaxed_in": "r²SCAN", "starting_structure": "a calculated one from the Alexandria database"}, "values": {"unscreened_plasma_energy_of_free_electrons_eV": 2.63, "least_unscreened_plasma_energy_over_polarisations_eV": 1.97, "polarisation_of_plasmon_and_onset": "along a", "lowest_plasmon_eV": 17.29, "interband_onset_eV": null, "reflectance_percent": {"450 nm": 48, "550 nm": 46, "633 nm": 48, "650 nm": 49}, "permittivity_at_633_nm": {"ε1": 6.4, "ε2": 19}, "dip_in_reflectance": {"wavelength_nm": 520, "reflectance_percent": 44}, "interband_ε2": {"0.5 eV": 40, "0.75 eV": 21, "1 eV": 19, "1.25 eV": 21, "1.5 eV": 19, "2 eV": 19, "3 eV": 15, "5 eV": 9.9}, "colour_CIELAB": {"L*": 74, "a*": 3, "b*": -1, "C*": 3}, "sunlight_absorbed_by_an_opaque_piece_percent": 50, "daylight_through_a_10_nm_film_percent": 25, "width_of_hyperbolic_range_eV": 0.0, "absorption_of_a_small_sphere_in_water_um2_per_um3": {"400 to 700 nm": 13, "700 to 1350 nm": 4.8}, "mean_interband_ε2_from_800_to_2500_nm": 22}, "ground_state": {"method": "r²SCAN", "program": "dft", "energy_above_hull_meV_per_atom": 77, "magnetic_order": "none"}, "notes_on_the_results": {"notes": ["The free electrons' plasma energy is 2.63 eV (3.3 along a, 2.5 along b and 2.0 along c). The plasmon is given for light polarised along a, where the crystal conducts best. That polarisation's ε₁ first rises through zero at 0.92 eV, but with an ε₂ of 20 that is too damped to count as a plasmon. The lowest zero that is sharp, or has little loss, is the plasmon at 17.29 eV.", "For light polarised along a, the ε₂ of the transitions between bands is already over 1 at 0.3 eV, the lowest energy that is looked at, so no onset is given. A clear window, in which it stays under 1 just above the plasmon, is looked for only where the plasmon lies under 5 eV.", "At 633 nm, by axis, ε is 2.2 + 11i along a, 8.9 + 25i along b and 8.1 + 23i along c. Depending on the polarisation, it reflects 40% along a, 53% along b and 52% along c, a contrast of 12 points by the unrounded values.", "The absorption of a small sphere of it in water has no strong, clear peak between 0.5 and 5 eV, but rises to 47 μm² per μm³ by 5 eV. The sphere's plasmon needs ε₁ near −3.5 and a small ε₂.", "From 3.31 eV to 5.62 eV, ε₁ is negative for one polarisation and positive for another, and that is the widest of several such stretches. But to count as hyperbolic it has to be larger in size than ε₂ in both, and no such range is 0.05 eV wide. Within that stretch it comes nearest at 3.97 eV, where ε is −0.14 + 11i along a, −2.6 + 13i along b and 2.3 + 11i along c."]}, "run_times": {"this_property": ["r²SCAN single point with independent-particle optics (14 atoms, 240 k-points, 120-point k-mesh for the optics, 185 bands, k·p interpolation between the k-points): 1.8 min on 4 vCPUs (AMD EPYC)."]}}